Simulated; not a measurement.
{"material": "amorphous SiO₂/largely crystalline HfO₂ with an oxide layer of 50% La and 50% Pr", "family": "dipole layers between amorphous silica and largely crystalline hafnia", "design": {"dopant": "Pr", "codopant": "La", "share": 50}, "added_cations_1e14_per_cm2": {"La": 3.63, "Pr": 3.63}, "method": "Learned potentials made this structure. NEP89 quenched the two films, and PET-MAD relaxed them, and then, with every mass set to 25 u, melted the middle of the stack at 5000 K, held it at 3200 K for 4.5 ps, cooled it to 1400 K in 9 ps and then to 100 K, and relaxed it. r²SCAN in our DFT code at 500 eV (PAW, Γ point, dipole correction) then relaxed it for up to 12 steps, towards 0.12 eV/Å. Atoms tagged 0 stayed where the potentials put them, and those tagged 2 moved as one body. The undoped stacks' and crystalline oxides' values were calculated beforehand in our DFT code, with the same PAW files. A threshold shift is the vacuum step of a blank, which is the same stack with a layer of HfO₂, less this stack's. The learned potential is poor for open 4f shells, so it melted La in place of Pr, and only the DFT relaxation tells the two apart. There Pr is trivalent, with its 4f electrons held in the core, so their levels are left out of the gap.", "check_against_measurements": "This method missed its check: for six elements, differences between mean shifts were 0.32 V off, where 0.25 was allowed and predicting no change gives 0.44. That supports a large change's direction, and not its size. The other quantities are unchecked. No measured shift was compared for Pr.", "limits": "There is no silicon channel, gate metal or fixed charge, and the layer was put at the interface by hand. The potentials have no explicit long-range electrostatics. PET-MAD's energies favour large dipoles more than r²SCAN's do, so it probably exaggerates differences between layers. The slab's free faces can set its gap. The melt's height is fixed by an assumed volume for each oxide, which the added thickness mostly repeats.", "note": "This is one small glass. Its step scatters from glass to glass by 0.6 to 1.2 V, depending on the layer, so only the mean of many is a prediction. A state's shares are as our DFT code divides it among the atoms, and another division would give other shares.", "caution": "Some of these results are doubtful; see the notes after them.", "zero_of_the_shifts": "The blank only adds HfO₂ to HfO₂, which should shift nothing, yet its vacuum step lies 0.26 ± 0.05 V from that of the stack with no layer, for an unknown cause. So the zero of these shifts is unsure by about that much, and those from the blank were mostly more negative than the measured ones.", "threshold_shift_of_all_cells_V": {"mean": -0.665, "standard_error": 0.074, "cells": 126, "mean_from_the_stack_with_no_layer": -0.4}, "r2SCAN": {"vacuum_step_hafnia_less_silica_eV": -1.027, "slab_gap_eV": 4.2, "highest_filled_state_shares": {"O": 0.93, "Si": 0.0, "Hf": 0.02, "Pr": 0.01, "La": 0.04}, "lowest_empty_state_shares": {"O": 0.4, "Si": 0.0, "Hf": 0.59, "Pr": 0.0, "La": 0.0}, "threshold_shift_V": -0.557, "largest_force_left_eV_per_angstrom": 0.063, "dopants": {"La": {"effective_coordination_number": 6.01, "oxygen_bond_angstrom": 2.437, "share_of_its_oxygens_on_Si": 0.45, "share_of_its_oxygens_on_Hf": 0.5}, "Pr": {"effective_coordination_number": 5.07, "oxygen_bond_angstrom": 2.41, "share_of_its_oxygens_on_Si": 0.68, "share_of_its_oxygens_on_Hf": 0.42}}, "Si_O_Si_bridges": 39, "oxygens_on_one_Si": 18, "O_O_bonds": 0}, "structure_from_the_learned_potentials": {"cell_angstrom": [10.5, 10.5, 29.0], "elements": "O O Si O O O O Si O O O Si O O O Si O Si Si O O O O O O O Si O Si Si O O O Si O O Si O Si O Si O O O O Si O O Si O Si O O O O Si O O Si O O Si Si O O Si Si O Si Si O O O Hf O Hf O Hf Hf Hf Hf Hf O O O O O Hf O O O O O O O Hf O Hf O Hf O Hf O O Hf O Hf O Hf O O O Hf O O O O Hf O O O O O Hf O Hf Hf O O O Hf O Hf O O O O Hf O Hf O O O O O O O Pr O Pr O O O O La O La O O Pr O Pr La La", "tags": "01110110011110011111010011011001010100000110011000001100011110110000110111122212122222121112121122212221112212111122212212121121121111112222212111111111111111111111", "positions_angstrom": [[8.967, 6.445, 8.071], [10.41, 9.049, 13.398], [0.07, 2.98, 10.597], [6.379, 3.579, 13.381], [9.405, 0.626, 7.957], [2.788, 7.165, 11.896], [9.596, 4.276, 10.127], [9.169, 3.607, 6.202], [5.308, 5.463, 5.244], [8.354, 2.32, 14.612], [7.162, 10.47, 13.012], [1.971, 6.337, 12.997], [5.081, 6.781, 9.638], [7.286, 8.563, 7.835], [1.901, 3.538, 7.484], [0.473, 8.286, 14.721], [8.194, 0.048, 10.503], [2.037, 4.335, 8.866], [9.414, 0.125, 9.471], [2.706, 9.564, 9.55], [4.008, 9.13, 7.324], [3.61, 4.749, 9.101], [6.119, 5.39, 7.676], [0.86, 5.498, 8.745], [8.256, 2.209, 12.027], [0.52, 4.269, 14.592], [3.455, 10.267, 8.32], [8.756, 4.606, 13.251], [3.212, 0.94, 12.994], [6.698, 5.622, 6.124], [3.082, 10.198, 5.162], [1.607, 0.764, 12.747], [2.336, 0.606, 7.496], [7.415, 0.838, 11.702], [7.866, 4.524, 5.777], [10.322, 1.365, 10.187], [9.377, 0.523, 6.331], [7.292, 7.122, 5.769], [1.704, 3.716, 5.882], [3.676, 7.601, 5.029], [1.979, 0.696, 5.901], [3.749, 0.612, 11.459], [5.918, 7.372, 12.131], [3.804, 6.419, 7.208], [4.608, 0.813, 8.842], [4.432, 6.069, 16.426], [5.501, 9.334, 10.419], [8.884, 2.026, 5.878], [8.414, 7.812, 8.746], [9.402, 3.874, 7.788], [4.685, 5.792, 8.4], [0.396, 0.261, 5.753], [1.569, 3.338, 10.049], [3.651, 10.111, 13.83], [2.661, 4.949, 5.319], [9.754, 5.168, 8.692], [0.123, 4.007, 5.52], [0.491, 5.85, 12.46], [7.937, 3.173, 13.314], [3.756, 2.759, 16.419], [7.554, 7.492, 10.087], [7.172, 8.71, 6.201], [10.388, 4.509, 13.143], [6.093, 1.392, 10.938], [8.358, 9.813, 5.832], [4.127, 9.036, 5.708], [3.829, 6.07, 5.626], [2.122, 2.226, 5.325], [6.004, 7.786, 10.568], [4.969, 0.386, 10.394], [5.762, 9.239, 5.535], [9.619, 8.933, 9.213], [0.371, 1.737, 20.182], [7.617, 3.236, 18.578], [3.83, 1.715, 19.92], [3.846, 9.432, 22.437], [0.344, 5.55, 23.917], [2.093, 1.595, 23.54], [3.946, 8.348, 18.718], [7.341, 4.188, 22.447], [5.389, 5.747, 19.846], [2.094, 6.847, 23.545], [9.084, 5.598, 21.965], [7.346, 7.996, 23.971], [9.082, 0.347, 21.954], [0.344, 7.993, 23.967], [3.841, 9.698, 20.352], [0.343, 4.184, 22.442], [7.373, 9.698, 20.255], [3.795, 6.948, 20.248], [3.614, 2.35, 13.706], [5.597, 8.317, 22.156], [4.81, 5.216, 17.867], [2.093, 5.597, 21.961], [0.363, 9.738, 20.2], [2.443, 3.614, 14.962], [7.341, 2.743, 23.969], [7.343, 9.434, 22.437], [9.09, 3.071, 22.153], [9.244, 5.836, 19.853], [9.093, 8.317, 22.153], [0.342, 9.433, 22.438], [7.338, 0.301, 23.911], [0.323, 4.425, 20.353], [7.244, 8.792, 18.209], [2.441, 9.773, 18.222], [9.089, 1.597, 23.539], [5.592, 3.071, 22.155], [2.102, 0.501, 19.848], [5.595, 5.6, 21.963], [3.869, 4.382, 20.241], [1.411, 1.892, 15.41], [0.403, 3.118, 18.749], [5.487, 9.936, 18.31], [3.845, 0.298, 23.91], [2.095, 3.068, 22.15], [0.344, 2.741, 23.962], [9.126, 0.532, 19.818], [5.591, 0.348, 21.951], [3.844, 7.992, 23.967], [7.282, 4.716, 20.074], [2.094, 8.318, 22.153], [8.548, 7.134, 18.455], [5.595, 6.847, 23.55], [8.946, 9.9, 18.141], [3.698, 3.178, 18.44], [5.592, 1.594, 23.54], [9.368, 4.587, 18.281], [2.287, 7.182, 18.3], [0.336, 0.3, 23.91], [5.631, 0.728, 19.848], [7.426, 1.757, 20.072], [2.075, 5.874, 19.805], [1.999, 1.876, 18.228], [0.343, 6.947, 19.943], [0.946, 9.528, 15.704], [7.34, 5.551, 23.927], [9.092, 6.848, 23.549], [3.84, 2.74, 23.969], [3.844, 4.184, 22.444], [2.091, 0.345, 21.957], [9.21, 2.036, 18.24], [3.844, 5.55, 23.919], [5.925, 7.452, 19.032], [5.421, 0.327, 15.721], [1.744, 7.353, 14.251], [7.248, 3.988, 16.786], [5.891, 9.086, 14.478], [5.584, 5.934, 15.203], [5.081, 5.413, 12.922], [5.705, 2.41, 18.345], [3.142, 5.276, 15.874], [1.996, 4.404, 18.382], [10.022, 7.372, 15.67], [2.997, 0.354, 16.194], [7.217, 8.223, 16.283], [5.983, 2.444, 15.576], [4.342, 7.678, 16.719], [0.177, 3.161, 12.228], [10.287, 0.868, 14.247], [2.828, 4.976, 13.302], [8.179, 6.06, 16.227], [0.35, 8.424, 17.973], [1.789, 9.201, 11.516]]}, "structure_after_r2SCAN": {"cell_angstrom": [10.5, 10.5, 29.0], "elements": "O O Si O O O O Si O O O Si O O O Si O Si Si O O O O O O O Si O Si Si O O O Si O O Si O Si O Si O O O O Si O O Si O Si O O O O Si O O Si O O Si Si O O Si Si O Si Si O O O Hf O Hf O Hf Hf Hf Hf Hf O O O O O Hf O O O O O O O Hf O Hf O Hf O Hf O O Hf O Hf O Hf O O O Hf O O O O Hf O O O O O Hf O Hf Hf O O O Hf O Hf O O O O Hf O Hf O O O O O O O Pr O Pr O O O O La O La O O Pr O Pr La La", "tags": "01110110011110011111010011011001010100000110011000001100011110110000110111122212122222121112121122212221112212111122212212121121121111112222212111111111111111111111", "positions_angstrom": [[8.967, 6.445, 8.071], [10.44, 8.97, 13.167], [0.078, 2.961, 10.58], [6.4, 3.556, 13.277], [9.405, 0.626, 7.957], [2.914, 6.882, 11.629], [9.599, 4.256, 10.121], [9.169, 3.607, 6.202], [5.308, 5.463, 5.244], [8.406, 2.254, 14.485], [7.196, 10.483, 12.975], [1.996, 6.148, 12.706], [5.102, 6.786, 9.615], [7.286, 8.563, 7.835], [1.901, 3.538, 7.484], [0.567, 8.203, 14.455], [8.281, -0.026, 10.528], [2.039, 4.337, 8.869], [9.463, 0.095, 9.457], [2.706, 9.533, 9.524], [4.008, 9.13, 7.324], [3.615, 4.741, 9.082], [6.119, 5.39, 7.676], [0.86, 5.498, 8.745], [8.303, 2.212, 11.938], [0.596, 4.394, 14.532], [3.455, 10.267, 8.32], [8.778, 4.599, 13.252], [3.223, 0.864, 12.827], [6.698, 5.622, 6.124], [3.082, 10.198, 5.162], [1.625, 0.72, 12.58], [2.336, 0.606, 7.496], [7.474, 0.825, 11.652], [7.866, 4.524, 5.777], [10.339, 1.362, 10.156], [9.377, 0.523, 6.331], [7.292, 7.122, 5.769], [1.704, 3.716, 5.882], [3.676, 7.601, 5.029], [1.979, 0.696, 5.901], [3.813, 0.707, 11.33], [5.88, 7.363, 12.138], [3.804, 6.419, 7.208], [4.608, 0.813, 8.842], [4.752, 6.09, 16.144], [5.525, 9.32, 10.415], [8.884, 2.026, 5.878], [8.414, 7.812, 8.746], [9.402, 3.874, 7.788], [4.685, 5.792, 8.4], [0.396, 0.261, 5.753], [1.577, 3.34, 10.052], [3.629, 9.949, 13.542], [2.661, 4.949, 5.319], [9.754, 5.168, 8.692], [0.123, 4.007, 5.52], [0.458, 5.784, 12.269], [7.963, 3.161, 13.233], [3.801, 2.781, 16.202], [7.568, 7.495, 10.1], [7.172, 8.71, 6.201], [10.406, 4.494, 13.091], [6.196, 1.374, 10.835], [8.358, 9.813, 5.832], [4.127, 9.036, 5.708], [3.829, 6.07, 5.626], [2.122, 2.226, 5.325], [6.012, 7.763, 10.572], [5.044, 0.384, 10.345], [5.762, 9.239, 5.535], [9.636, 8.914, 9.156], [0.499, 1.706, 19.906], [7.75, 3.21, 18.302], [3.959, 1.667, 19.683], [3.987, 9.393, 22.152], [0.486, 5.512, 23.632], [2.234, 1.557, 23.256], [4.09, 8.312, 18.439], [7.483, 4.149, 22.162], [5.533, 5.726, 19.573], [2.236, 6.809, 23.26], [9.225, 5.56, 21.681], [7.487, 7.957, 23.687], [9.223, 0.309, 21.669], [0.485, 7.955, 23.683], [3.98, 9.65, 20.068], [0.485, 4.146, 22.158], [7.521, 9.666, 19.988], [3.939, 6.912, 19.964], [3.64, 2.203, 13.64], [5.738, 8.279, 21.872], [4.938, 5.228, 17.577], [2.234, 5.558, 21.677], [0.502, 9.696, 19.932], [2.487, 3.548, 14.759], [7.483, 2.704, 23.685], [7.485, 9.395, 22.153], [9.232, 3.033, 21.869], [9.39, 5.785, 19.57], [9.234, 8.279, 21.868], [0.484, 9.394, 22.154], [7.48, 0.262, 23.627], [0.474, 4.379, 20.056], [7.406, 8.763, 17.949], [2.564, 9.716, 17.955], [9.231, 1.558, 23.255], [5.733, 3.032, 21.871], [2.228, 0.447, 19.579], [5.736, 5.561, 21.679], [4.003, 4.355, 19.944], [1.375, 1.916, 15.212], [0.53, 3.066, 18.452], [5.651, 9.895, 18.055], [3.986, 0.259, 23.626], [2.237, 3.03, 21.866], [0.485, 2.702, 23.678], [9.262, 0.506, 19.548], [5.732, 0.31, 21.667], [3.986, 7.954, 23.683], [7.422, 4.691, 19.796], [2.235, 8.28, 21.868], [8.689, 7.094, 18.19], [5.737, 6.808, 23.265], [9.108, 9.869, 17.885], [3.82, 3.114, 18.212], [5.733, 1.555, 23.256], [9.5, 4.548, 17.993], [2.457, 7.118, 17.996], [0.477, 0.262, 23.625], [5.77, 0.689, 19.575], [7.555, 1.729, 19.799], [2.222, 5.824, 19.5], [2.135, 1.819, 17.984], [0.495, 6.893, 19.638], [1.033, 9.464, 15.418], [7.482, 5.512, 23.643], [9.234, 6.81, 23.264], [3.982, 2.702, 23.685], [3.985, 4.146, 22.159], [2.232, 0.307, 21.673], [9.336, 1.996, 17.972], [3.985, 5.512, 23.634], [6.07, 7.405, 18.735], [5.321, 0.24, 15.507], [1.838, 7.305, 13.878], [7.33, 3.95, 16.544], [5.939, 8.953, 14.313], [6.022, 6.116, 15.046], [5.016, 5.384, 12.994], [5.817, 2.355, 18.073], [3.696, 5.263, 15.218], [2.127, 4.365, 18.043], [10.204, 7.263, 15.44], [3.008, 0.333, 15.933], [7.423, 8.295, 16.023], [6.032, 2.311, 15.414], [4.496, 7.683, 16.411], [0.177, 3.109, 12.23], [10.296, 0.788, 14.007], [2.736, 4.721, 12.99], [8.319, 6.021, 15.978], [0.48, 8.364, 17.711], [1.957, 9.024, 11.52]]}, "notes_on_the_results": {"known_limit": "Where our DFT code holds a lanthanide's 4f shell in the core, it uses pslibrary's PAW files with an added f projector. That projector was set by agreement with VASP, so a repeat in VASP isn't wholly independent. "}, "run_times": ["melt and quench of 2 cells with the learned potential PET-MAD, 64 runs (164 atoms): 2,612 to 6,873 s each on 4 vCPUs (AMD EPYC, Intel Xeon).", "r²SCAN relaxation in our DFT code, 126 runs (164 atoms): 172 to 1,145 s each on 16 vCPUs (AMD EPYC, Intel Xeon).", "HSE06 single point in our DFT code, 4 runs (164 atoms): 485 to 807 s each on 16 vCPUs (AMD EPYC, Intel Xeon)."]}